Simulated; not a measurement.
{"formula": "Cu2B2Se3S", "space_group": "C2", "property": "large polarons", "method": {"name": "r²SCAN, by Fröhlich's model and Feynman's solution of it, from the band masses, the Born charges and the vibrations at Γ", "program": "dft", "known_error": "In our tests on six simple semiconductors and halides, the electrons' coupling lay within 20% of the value that follows from measurements in five (listed by Devreese, arXiv:cond-mat/0004497) and was half of it in CuCl (whose measured phonon we took from memory), and holes, edges of d or f bands and compounds of Pb, Bi or Po weren't tested."}, "notes": ["Spin–orbit coupling is left out. Where an edge is made of the levels of Se, other than s levels, it can change that carrier's mass severalfold, and the other values change with the mass.", "Masses are in electron masses, at the polar phonons' energy from each band edge, and α is the Fröhlich coupling. The model leaves out short-range forces, which can trap a carrier whatever its α.", "Here k is in the reciprocal vectors of the cell that is given.", "The remaining notes are on the crystal's structure and ground state.", "r²SCAN puts Cu's and Ag's filled d levels too high, so such a compound's gap is typically 0.6 to 1.1 eV too narrow, and can close."], "structure": {"cell": {"a": 10.737, "b": 5.263, "c": 5.166, "beta": 117.81}, "sites": [["Cu", "4c", 0.1166, 0, 0.8531], ["B", "4c", 0.1214, 0.4779, 0.3818], ["Se", "2a", 0, 0.6847, 0], ["Se", "4c", 0.2494, 0.233, 0.2929], ["S", "2b", 0, 0.29, 0.5]], "relaxed_in": "r²SCAN", "starting_structure": "a calculated one from the Open Quantum Materials Database"}, "values": {"electron_frohlich_coupling": 0.154, "electron_polaron_binding_meV": 8.0, "electron_polaron_mass_m_e": 0.45, "hole_frohlich_coupling": 0.169, "hole_polaron_binding_meV": 8.7, "hole_polaron_mass_m_e": 0.48, "mean_longitudinal_polar_phonon_meV": 52}, "ground_state": {"method": "r²SCAN", "program": "dft", "energy_above_hull_meV_per_atom": 43, "magnetic_order": "none"}, "notes_on_the_results": {"notes": ["ε∞ is 8.61 and ε₀ is 9.75, and 1/ε∞ − 1/ε₀, as a mean over directions, is 0.0136. The longitudinal polar modes that screen most lie between 21 and 78 meV. One mean stands for them only roughly.", "Electrons, at Γ: the conductivity mass is 0.44, and α uses ⟨√m⟩² = 0.45. Summed over the polar modes, α is 0.15, and with a mean phonon of 52 meV the length √(ħ/2mω) is 12.8 Å. The polaron is bound by 8.0 meV, and its mass is 0.45. Another valley at a point near k = (0.78, 0, 0.23), 0.14 eV further from the gap, is left out.", "Holes, at Γ: the conductivity mass is 0.46, and α uses ⟨√m⟩² = 0.53. Summed over the polar modes, α is 0.17, and with a mean phonon of 51 meV the length √(ħ/2mω) is 11.8 Å. The polaron is bound by 8.7 meV, and its mass is 0.48. With the band's anisotropy, the coupling adds to the polaron's mass, to first order, as α = 0.21 would in a round band. By direction and band, the masses run from about 0.20 to 2.7 or more, so one mass stands for them only roughly.", "Each band within 0.12 eV of an edge is calculated out to 0.4 Å⁻¹ from it, and interpolated smoothly between the calculated directions. The conductivity mass is from the carriers' mean squared speed in those bands, by Boltzmann's weights. Their kT is set to two fifths of the phonons' energy, so that a parabolic band's current would be carried at that energy.", "For the coupling and the range of masses, a band is taken as a parabola in each direction, which understates α and the polaron's mass where it flattens further out. Where it doesn't reach the phonons' energy, the parabola is fitted where it comes nearest to that, and is rough. In the coupling, a split-off band counts by its Boltzmann factor at 300 K, or is left out if it's over 0.04 eV away and flat in some direction. A polaron's mass is the conductivity mass times the factor that Feynman's whole solution gives for the ellipsoid that best fits its band."]}, "run_times": {"this_property": ["r²SCAN DFPT Γ-point phonons, permittivity and Born charges with their ground state (8 atoms, 135 k-points, further k-points of its own for the field's response): 98 s on 4 vCPUs (AMD EPYC 9R45).", "r²SCAN single point with band energies, 4 runs (8 atoms, 72 k-points): from 8 s (bands at 10 k-points) to 20 s (bands at 105 k-points) on 4 vCPUs (AMD EPYC), summing to 48 s.", "Together these used 9.7 vCPU-minutes."]}}